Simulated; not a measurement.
{"formula": "Fe5SiB2", "space_group": "I4/mcm", "property": "relaxed structure and formation energy", "method": {"name": "r²SCAN", "program": "dft", "known_error": "On magnetic metals in our tests, it missed measured formation enthalpies by 0.08 eV per atom and volumes by 2% on average."}, "notes": ["A learned potential took the relaxation's first steps, and DFT finished it. No distortion of lower symmetry was looked for, except any that an order of spins or orbitals brings, so the crystal may be unstable against one.", "The hull is built from a list of measured and predicted phases of these elements, in the same method. Most of those were relaxed by a learned potential and then loosely by DFT, which in a few left the potential's cell as it was.", "In our tests the cohesive energies of 22 transition metals missed by 0.4 eV per atom on average, and a compound carries its elements' errors in proportion.", "The states at the Fermi level are averaged over about 0.1 eV.", "A label such as Fe1 counts that element's sites, in the structure's order.", "Our list of phases has no other structure of this formula, so none was compared.", "r²SCAN puts the magnetic metals Cr, Fe and Co too low in energy beside many of their compounds, so one that has been made can seem unstable, most of all where that element is among its competing phases. In our tests, the formation energies of CoSb, Co₂P, Zr₂Co, HfCo₂, FeGe, FeSi and Cr₃Si lay about 0.1 to 0.2 eV per atom above measured ones, but those of Pt's alloys with Cr or Fe (CrPt₃, FePt, FePt₃ and Fe₃Pt) lay about as far below.", "r²SCAN can give a metal moments that are too large, or that the real one lacks, and can choose the wrong order."], "structure": {"cell": {"a": 5.549, "c": 10.262}, "sites": [["Fe", "4c", 0, 0, 0], ["Fe", "16l", 0.1683, 0.6683, 0.1381], ["Si", "4a", 0, 0, 0.25], ["B", "8h", 0.3825, 0.8825, 0]], "relaxed_in": "r²SCAN", "before_relaxation": {"source": "a calculated one from the Materials Project", "space_group": "I4/mcm", "cell": {"a": 5.51, "c": 10.28}, "sites": [["Fe", "4c", 0, 0, 0], ["Fe", "16l", 0.1689, 0.6689, 0.1362], ["Si", "4a", 0, 0, 0.25], ["B", "8h", 0.3804, 0.8804, 0]]}}, "values": {"formation_energy_eV_per_atom": -0.266, "energy_above_hull_meV_per_atom": 0, "cohesive_energy_eV_per_atom": 5.31, "band_gap_eV": 0.0, "states_at_fermi_level_per_eV_per_atom": 0.52, "unenhanced_sommerfeld_coefficient_mJ_per_K2_per_mol_of_atoms": 1.22, "density_g_per_cm3": 6.91, "volume_Å3_per_atom": 9.87, "magnetic_order": "ferromagnetic", "kind_of_order_is_decided_in_this_method": true, "net_moment_μB_per_formula_unit": 11.28, "dimensions_of_bonding": 3, "is_polar": false, "nearest_neighbours_Å": {"B–B": 1.84, "Fe–B": 2.15, "Fe–Si": 2.36}, "neighbours": {"Fe1": "4 B at 2.22 Å, 8 Fe at 2.50 Å and 2 Si at 2.57 Å", "Fe2": "3 B (2 at 2.15 and 1 at 2.20 Å), 2 Si at 2.36 Å and 11 Fe at 2.50 to 2.96 Å", "Si": "10 Fe (8 at 2.36 and 2 at 2.57 Å)", "B": "1 B at 1.84 Å and 8 Fe (4 at 2.15, 2 at 2.20 and 2 at 2.22 Å)"}, "shortest_distances_of_other_pairs_Å": {"Si–Si": 3.92}, "lowest_mixture_of_other_formulas": [{"formula": "Fe6Si2B", "space_group": "P-62m", "share_of_atoms": 0.562, "formation_energy_eV_per_atom": -0.267, "structure_is_by_analogy": true}, {"formula": "Fe3B2", "space_group": "P4/mbm", "share_of_atoms": 0.312, "formation_energy_eV_per_atom": -0.254, "structure_is_from": "OQMD"}, {"formula": "FeB", "space_group": "Cmcm", "share_of_atoms": 0.125, "formation_energy_eV_per_atom": -0.265, "structure_is_from": "the Materials Project"}], "energy_above_that_mixture_meV_per_atom": -3}, "measured": ["The measured magnetic order is ferromagnetic (quoted by ElMeligy et al., Journal of Alloys and Compounds, 2021).", "The measured net moment is 9.06 μB per formula unit, at 5 K, from the magnetisation in 5 T, on a polycrystal (McGuire and Parker, arXiv:1509.02544, 2015).", "The measured Curie temperature is 784 K (quoted by Lejeune et al., Journal of Alloys and Compounds, 2018).", "The measured direction of the moments is in the basal plane, below 140 K, by Mössbauer spectroscopy (quoted by Werwiński et al., arXiv:1603.00253, 2016).", "The measured magnetocrystalline anisotropy constant is about 0.3 MJ/m³, at 300 K, from magnetisation measurements (Cedervall et al., Journal of Solid State Chemistry, 2016).", "A real order can be non-collinear, or repeat over a longer distance than any of the few arrangements that are calculated.", "A measured moment includes the orbital part, which a calculation without spin–orbit coupling leaves out.", "Measured: net moment 1.13 μB/atom (at 5 K, from the magnetisation in 5 T, on a polycrystal).", "Measured: saturation moment per atom 1.169 μB (tetragonal Cr5B3-type, powder, 10 K, M(H) magnetisation)."], "notes_on_the_results": {"notes": ["The formation energy is relative to ferromagnetic bcc Fe, diamond Si and α-rhombohedral B.", "The relaxed crystal is itself among the listed phases, one from the Materials Project, and the Materials Project or the COD lists a sample in its space group."]}, "run_times": {"relaxation_and_ground_state": ["r²SCAN single point, 6 runs (16 atoms): from 10 s (288 k-points, light settings) to 45 s (288 k-points, spin-polarised, light settings) on 4 vCPUs, summing to 2.8 min.", "r²SCAN single point, 17 runs (spin-polarised): from 17 s to 52 s (both of those: 32 atoms, 144 k-points, light settings) on 16 vCPUs, summing to 8.1 min.", "r²SCAN relaxation, 3 runs (spin-polarised): from 60 s (16 atoms, 245 k-points, 9 steps) to 3.7 min (16 atoms, 245 k-points, 7 steps) on 16 vCPUs, summing to 8.2 min.", "r²SCAN single point with band energies (16 atoms, 600 k-points, bands at 153 k-points, spin-polarised): 52 s on 16 vCPUs (Intel Xeon).", "Together these used 4.7 vCPU-hours."]}}